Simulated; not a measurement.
{"title": "Selective deposition: a molecule's loss from a full layer of EtOH [ethanol] on bare Cu(111), by H₂ [hydrogen]", "notation": "A star marks what is bound to the surface. Where an atom or a bond is called the face's, it may be the layer's.", "scope": "Only a few sorts of loss were searched, and “the by-product” is whatever leaves the layer. The co-reactant has to react within the layer. Any that splits elsewhere on the metal and diffuses in is left out. No other isomer of what leaves was searched.", "series": [{"series": "Selective deposition: a molecule's loss from a layer of EtOH [ethanol] on each surface, by H₂ [hydrogen]", "what_changes": "the surface"}, {"series": "Selective deposition: a molecule's loss from a layer of each inhibitor on bare Cu(111), by H₂ [hydrogen]", "what_changes": "the inhibitor"}, {"series": "Selective deposition: a molecule's loss from a layer of EtOH [ethanol] on bare Cu(111), by each co-reactant", "what_changes": "the co-reactant"}], "method": {"slab": "The slab was cut from the bulk crystal, with 4 atomic layers. The lowest 2 are held at the bulk's places. Its pattern was then repeated in a wider cell. It carries a layer of C₂H₅O from EtOH, held by O–Cu bonds (EtOH → C₂H₅O* + ½ H₂), with 7 in the cell, or 4.7 per nm². Learned potentials proposed that packing, and it's full by our own criterion. For each sort of loss up to three molecules were tried, from the half that the potential finds better held (or the nearest pairs, for a disulfide), and the easiest is given. A weaker one may go sooner, and the last ones later. For this record DFT relaxed all but the 54 held atoms of the slab's 164 (Cu₁₀₈C₁₄H₃₅O₇), in a periodic cell of 13.08 by 13.08 Å at 120° (1.48 nm²) that is 25 Å high.", "dft": "Plane-wave PAW DFT, with a cutoff of 540 eV (around which the plane waves fade out), a 2×2 mesh of k-points shifted from Γ by 0.5 and 0.5 of a step, Gaussian smearing of 0.2 eV and a dipole correction. Each gas is one molecule in a box, at the same cutoff. Structures were converged on r²SCAN+rVV10's own forces, to 0.03 eV/Å unless a doubt says otherwise, by our optimiser, in which a learned potential only chooses the next point. Each energy is then a single point with a search for lower electronic states, magnetic ones included. The values in optB88-vdW, rev-vdW-DF2 and RPBE are such single points on r²SCAN+rVV10's structures, and not those methods' own minima or saddles. RPBE has no dispersion term, so can put a state that dispersion binds, as it does a large adsorbed molecule, far too high.", "search_for_poses": "The bound state is the lowest unreacted one that the searches for reactions met, so only places near the reacting sites were tried.", "search_for_reactions": "The sorts of reaction were chosen by rule, from the molecule's groups and the face's sites. Each was searched with the potential PET-MAD (PET-MAD-S 1.6, learned from r²SCAN without spin), with D3(BJ) added, from many docked starts at a few sites of each kind, by climbing from half-made bonds and by driving them. DFT followed the likeliest paths of the likeliest sorts, going by their tops and by how firmly their products are held. A product is its own path's, and a lower one may lie at another site. A saddle has a negative curvature in DFT, and was followed down on both sides. No barrier was searched for between the gas, the bound state and a path's own start. A lower path, or another reaction altogether, may exist.", "warnings": "The optimiser's points go through the program's interface for dynamics, which can warn of a trajectory's energy whenever the search jumps to an unrelated structure. A real change of electronic state at a given structure shows against its single point, and is then listed as a doubt.", "states": "All of these are r²SCAN+rVV10's, unless a key names another method. An atom's number is its place in the cell, and a bonded neighbour is any atom within about 1.3 times the sum of the covalent radii, which at a saddle can be a mere contact. Energies count from the surface before the step, with any arriving gas far away. An imaginary wavenumber is from DFT's curvature along a direction that the optimiser's model gave, so its size is a lower limit. Where a molecule has no bound empty level, its LUMO is a state of its box. The dipole is the whole cell's, and is positive where its positive end is on top. Lists of vibrations hold the other atoms still, and so can give a smaller imaginary one. Positions are those of the molecule and the atoms that hold it, with the vacuum along +z."}, "known_errors": ["This method's transition states missed our check against measurements: r²SCAN+rVV10 put 18 of 19, mostly of small molecules on silicon and metals, lower against the gas than experiments do, and was off by 0.38 eV on average (76% of their mean size, or 3.7 decades in a rate at 250 °C), and rev-vdW-DF2 by 0.30 eV (59%). A second check judged r²SCAN+rVV10's mean errors by pass marks that we fixed beforehand. Its measurements are mostly of small molecules, and its desorptions mostly of weakly bound ones, near 200 K. The 55 free-energy barriers to desorption from metals were 22% off, mostly too high, which passes, but is no better than guessing one value for all (rev-vdW-DF2 was 30% off, mostly too low, and misses). Without Au and Ag r²SCAN+rVV10's error is 32%, which would miss. The 31 on bare oxides and graphite were 18% off, which passes (rev-vdW-DF2 was 29% off, and misses). The 20 prefactors of desorption were 1.5 decades off, mostly too high, which only just passes, but is no better than guessing one value for all. The 16 free-energy barriers to a first reaction on metals were 26% off, mostly too low, which misses (rev-vdW-DF2 was 26% off, mostly too low, and misses). The 14 free-energy barriers to a layer's decomposition on metals were 51% off, mostly too high, which misses, and is no better than guessing one value for all (rev-vdW-DF2 was 50% off, and misses). The worst was four times too high, in a perfect layer that left its fragments no free site, and 3 more layers gave no value. The 10 chances that a precursor reacts at a collision were 4.2 decades off, too high in 8, which misses, and is no better than guessing one value for all (rev-vdW-DF2 was 4.0 decades off, too high in 8, and misses). About half of those references are our estimates from the dose that saturates a face, whereas the calculation is for its best site. The 12 chances that H₂ or CH₄ reacts at a collision with a metal were 1.6 decades off, too high in 12, which passes (rev-vdW-DF2 was 1.0 decades off, too high in 10, and passes). The 43 full layers' densities were 27% off, which misses. On metals the outcome was right for 42 of 43 molecules that react on heating, and 18 of 27 that leave whole, which misses. Another 5 of its slowest cases hadn't ended. No rate was checked for a precursor of Mo, Ru or Hf, on a native oxide, or for any precursor on a layer.", "Outside the rates, energies are electronic ones, extrapolated to no smearing, with no zero-point, thermal or entropy terms and no spin–orbit coupling. They hold for this slab and coverage, and the slab's size wasn't varied for this case.", "The layer is one small, perfect patch, and its neighbours' rearranging adds noise to every energy. A molecule beside a gap, a step or an earlier loss may go much sooner. One that has made further bonds to the face or to its neighbours, which this layer leaves out, may go much later.", "These are calculated steps on ideal slabs, and no forecast of whether or where a film grows, even where the methods agree. A rule that we built on such steps called 22 of 50 published cases of selective deposition rightly (44%), where always saying “no selectivity” gets 25."], "binding": {"value": {"quantity": "adsorption energy, which is negative where it binds. With its sign turned it's the barrier to desorption, if none lies in the way of adsorption", "eV": {"r²SCAN+rVV10": -0.02, "optB88-vdW": -0.05, "rev-vdW-DF2": -0.04, "RPBE": 0.01}, "agreement": "The slab's 3 methods with dispersion agree on the sign, and span 0.03 eV."}, "held_by": "no bond or hydrogen bond, going by distances", "shortest_distances_Å": {"its H to the face's H": 2.52}, "states": {"the surface alone": {"bonded_neighbours_Å": {"H115": "C110 1.10", "H152": "C149 1.09"}, "bader_charges_e": {"H115": -0.02, "H152": -0.01}, "work_function_eV": 3.2, "dipole_e_Å": 1.43}, "the free molecule": {"bonded_neighbours_Å": {"H165": "H166 0.74", "H166": "H165 0.74"}, "bader_charges_e": {"H165": 0.0, "H166": 0.0}, "homo_lumo_gap_eV": {"r²SCAN+rVV10": 10.91}}, "the bound molecule": {"bonded_neighbours_Å": {"H115": "C110 1.10", "H152": "C149 1.09", "H165": "H166 0.74", "H166": "H165 0.74"}, "bader_charges_e": {"H115": -0.02, "H152": -0.01, "H165": -0.01, "H166": 0.0, "sum over the atoms from the gas": 0.0}, "work_function_eV": 3.2, "dipole_e_Å": 1.44}}, "vibrations": {"method": "r²SCAN+rVV10, harmonic, with imaginary wavenumbers written as negative", "moving_atoms": "H2", "zero_point_energy_less_the_reactants_eV": 0.03, "wavenumbers_per_cm": [4409, 141, 135, 122, 90, 71]}, "positions_Å": "C110 3.66 1.38 14.93; H115 4.00 0.42 15.34; C149 0.44 -0.18 15.29; H152 0.54 -0.10 16.38; H165 3.11 -0.42 18.20; H166 2.98 -0.46 17.47"}, "reactions": [{"sort": "the group's replacement by the co-reactant", "equation": "C₂H₅O* + H₂ → EtOH + H*", "reacting_bonds": {"where_the_path's_search_began": "at a Cu atom bonded to nine Cu, for the first molecule that was tried", "bonds_to_form": ["H166–O151"], "bonds_to_break": ["H165–H166"], "pairs_that_the_search_drew_together": ["H165–Cu86"], "bonds_free_to_break_or_stay": ["O151–Cu90", "O151–Cu103", "O151–Cu106"]}, "outcome": "One saddle was found on the path.", "values": [{"quantity": "barrier, from the bound molecule to the highest saddle", "eV": {"r²SCAN+rVV10": 0.44, "optB88-vdW": 0.57, "rev-vdW-DF2": 0.5, "RPBE": 0.68}, "agreement": "The slab's 3 methods with dispersion span 0.13 eV, or 30% of r²SCAN+rVV10's value."}, {"quantity": "energy of the highest saddle, from the reactants apart", "eV": {"r²SCAN+rVV10": 0.42, "optB88-vdW": 0.51, "rev-vdW-DF2": 0.46, "RPBE": 0.69}, "agreement": "The slab's 3 methods with dispersion agree on the sign, and span 0.09 eV, or 21% of r²SCAN+rVV10's value. RPBE, without dispersion, has the same sign as r²SCAN+rVV10."}, {"quantity": "reaction energy with all the products on the surface, from the reactants apart", "eV": {"r²SCAN+rVV10": -0.48, "optB88-vdW": -0.33, "rev-vdW-DF2": -0.39, "RPBE": -0.3}, "agreement": "The slab's 3 methods with dispersion agree on the sign, and span 0.15 eV, or 31% of r²SCAN+rVV10's value. RPBE, without dispersion, has the same sign as r²SCAN+rVV10."}, {"quantity": "reaction energy with the by-product in the gas, from the reactants apart", "eV": {"r²SCAN+rVV10": 0.17, "optB88-vdW": 0.25, "rev-vdW-DF2": 0.05, "RPBE": -0.91}, "agreement": "The slab's 3 methods with dispersion agree on the sign, and span 0.20 eV, or 118% of r²SCAN+rVV10's value. RPBE, without dispersion, has the opposite sign to r²SCAN+rVV10."}, {"quantity": "desorption energy of the by-product, which includes the surface's relaxation afterwards, with no barrier searched for", "eV": {"r²SCAN+rVV10": 0.64, "optB88-vdW": 0.58, "rev-vdW-DF2": 0.45, "RPBE": -0.62}, "agreement": "The slab's 3 methods with dispersion agree on the sign, and span 0.19 eV, or 30% of r²SCAN+rVV10's value. RPBE, without dispersion, has the opposite sign to r²SCAN+rVV10."}], "states": [{"state": "the path's start", "is": "a minimum", "energy_eV": 0.08, "lengths_Å": {"H166–O151": 2.88, "H165–H166": 0.75, "H165–Cu86": 3.62, "O151–Cu90": 2.05, "O151–Cu103": 2.01, "O151–Cu106": 3.23}, "other_bonds_since_the_reactants": "Cu86–O151 formed"}, {"state": "the saddle", "is": "a saddle", "energy_eV": 0.42, "lengths_Å": {"H166–O151": 1.33, "H165–H166": 0.95, "H165–Cu86": 1.69, "O151–Cu90": 2.16, "O151–Cu103": 2.05, "O151–Cu106": 2.98}, "angles_deg": {"H165–H166–O151": 169, "Cu90–O151–H166": 97, "Cu103–O151–H166": 98, "Cu106–O151–H166": 146}, "imaginary_wavenumber_per_cm": 802, "bonded_neighbours_Å": {"Cu86": "H165 1.69, 9 Cu at 2.45 to 2.60", "Cu90": "O151 2.16, 9 Cu at 2.47 to 2.60", "Cu103": "O151 2.05, 9 Cu at 2.46 to 2.60", "Cu106": "9 Cu at 2.43 to 2.55", "O151": "C150 1.42, Cu103 2.05, Cu90 2.16", "H165": "H166 0.95, Cu86 1.69", "H166": "H165 0.95"}, "bader_charges_e": {"Cu86": 0.11, "Cu90": 0.15, "Cu103": 0.18, "Cu106": 0.0, "O151": -1.13, "H165": -0.31, "H166": 0.35}, "work_function_eV": 3.23, "dipole_e_Å": 1.4}, {"state": "the path's end", "is": "a minimum", "energy_eV": -0.48, "lengths_Å": {"H166–O151": 0.97, "H165–H166": 2.2, "H165–Cu86": 1.72, "O151–Cu90": 3.37, "O151–Cu103": 2.23, "O151–Cu106": 3.51}, "bonded_neighbours_Å": {"Cu86": "H165 1.72, 9 Cu at 2.46 to 2.57", "Cu90": "9 Cu at 2.44 to 2.52", "Cu103": "O151 2.23, 9 Cu at 2.47 to 2.59", "Cu106": "9 Cu at 2.43 to 2.56", "O151": "H166 0.97, C150 1.44, Cu103 2.23", "H165": "Cu86 1.72, Cu84 1.76, Cu83 1.77", "H166": "O151 0.97"}, "bader_charges_e": {"Cu86": 0.07, "Cu90": -0.03, "Cu103": 0.14, "Cu106": -0.03, "O151": -1.14, "H165": -0.34, "H166": 0.58}, "work_function_eV": 3.14, "dipole_e_Å": 1.49, "other_bonds_since_the_reactants": "Cu83–H165 and Cu84–H165 formed"}, {"state": "the surface after the step", "is": "a minimum", "lengths_Å": {"H165–Cu86": 1.71}, "bonded_neighbours_Å": {"Cu86": "H165 1.71, 9 Cu at 2.44 to 2.59", "Cu90": "9 Cu at 2.44 to 2.51", "Cu103": "9 Cu at 2.46 to 2.55", "Cu106": "9 Cu at 2.43 to 2.53", "H165": "Cu86 1.71, Cu84 1.74, Cu83 1.75"}, "bader_charges_e": {"Cu86": 0.09, "Cu90": -0.04, "Cu103": -0.03, "Cu106": -0.02, "H165": -0.31}, "work_function_eV": 3.38, "dipole_e_Å": 1.29, "other_bonds_since_the_reactants": "Cu83–H165 and Cu84–H165 formed"}, {"state": "the leaving gas", "is": "a molecule of C₂H₆O", "lengths_Å": {"H166–O151": 0.96}, "bonded_neighbours_Å": {"O151": "H166 0.96, C150 1.43", "H166": "O151 0.96"}, "bader_charges_e": {"O151": -1.11, "H166": 0.56}, "homo_lumo_gap_eV": {"r²SCAN+rVV10": 6.34}}], "vibrations_at_its_top": {"method": "r²SCAN+rVV10, harmonic, with imaginary wavenumbers written as negative", "moving_atoms": "C2H7O", "zero_point_energy_less_the_reactants_eV": 0.07, "wavenumbers_per_cm": [3087, 3085, 3003, 2996, 2957, 1804, 1489, 1488, 1470, 1465, 1385, 1361, 1288, 1160, 1110, 1070, 1036, 904, 873, 806, 477, 369, 313, 235, 192, 138, 110, 89, 80, -809]}, "positions_Å": {"the saddle": "Cu86 0.74 1.32 12.13; Cu90 0.69 -1.28 12.20; Cu103 -1.48 -0.05 12.15; Cu106 -1.46 -2.58 12.05; C149 0.47 -1.76 15.67; C150 -0.77 -1.17 15.03; O151 -0.42 -0.45 13.85; H152 0.22 -2.35 16.56; H153 1.17 -0.97 15.96; H154 0.96 -2.41 14.95; H155 -1.47 -1.96 14.75; H156 -1.29 -0.49 15.72; H165 0.67 1.54 13.80; H166 0.25 0.70 13.93", "the surface after the step": "Cu83 -1.41 2.49 12.25; Cu84 0.69 3.71 12.21; Cu86 0.67 1.22 12.14; Cu90 0.69 -1.27 12.12; Cu103 -1.45 -0.06 12.09; Cu106 -1.43 -2.53 12.10; H165 0.06 2.42 13.19"}}], "rates": {"about": "Rates are by transition-state theory, from each named method's energies on r²SCAN+rVV10's structures, with a value for each temperature. The spread is the range of the methods' logarithms. rev-vdW-DF2 and optB88-vdW are close kin, so their agreement shows little. Gases are ideal, with their translation, rigid rotation, symmetry number and spin. Calculated vibrations are r²SCAN+rVV10's harmonic ones, of the whole molecule and of the surface's light atoms that it engages. A small imaginary one counts as real, and any under 50 cm⁻¹ is raised to that. Every site is taken to cover 0.2 nm², to match the calculated one, to ignore its neighbours and to trap each molecule that strikes it while it's empty. Desorption follows from that by detailed balance. “At once” marks a constant over kT/h, about 10¹³ s⁻¹, where this theory fails and no spread is given. A reaction's rate is how fast an unreacted site is converted for good, if that were its only reaction. A layer's group that leaves as a molecule counts as lost only once it's in the gas. The rate includes the wait for a molecule, so it can't exceed the collisions, and methods that all reach that limit may still differ on the barrier. Tunnelling, other conformers and a weakly bound molecule's free gliding are left out, so the spread isn't the whole error. These are single steps on an ideal face, and not rates of growth.", "celsius": [150, 250, 350, 450], "gas_pressure_Pa": 10, "log10_collisions_with_a_site_per_second": [5.3, 5.2, 5.2, 5.1], "the_whole_molecule": {"vibrations": "calculated", "entropy_of_adsorption_J_per_mol_K_at_250_C_and_1_bar": -55, "desorption": {"log10_prefactor_per_second_at_250_C": 11.8, "log10_rate_constant_per_second": {"r²SCAN+rVV10": [12.6, 12.5, 12.4, 12.3], "rev-vdW-DF2": [12.5, 12.4, 12.3, 12.2], "optB88-vdW": [12.3, 12.2, 12.1, 12.1], "spread": [0.3, 0.3, 0.3, 0.2]}}, "log10_share_of_sites_taken_if_it_did_not_react": {"r²SCAN+rVV10": [-7.4, -7.3, -7.2, -7.1], "rev-vdW-DF2": [-7.2, -7.2, -7.1, -7.0], "optB88-vdW": [-7.0, -7.0, -7.0, -6.9], "spread": [0.4, 0.3, 0.2, 0.2]}}, "reactions": [{"equation": "C₂H₅O* + H₂ → EtOH + H*", "vibrations": "calculated", "over_its_transition_state_from_the_bound_molecule": {"log10_prefactor_per_second_at_250_C": 9.6, "arrhenius_activation_energy_eV_at_250_C": {"r²SCAN+rVV10": 0.38, "rev-vdW-DF2": 0.44, "optB88-vdW": 0.51}, "log10_rate_constant_per_second": {"r²SCAN+rVV10": [5.0, 5.9, 6.5, 6.9], "rev-vdW-DF2": [4.3, 5.4, 6.0, 6.5], "optB88-vdW": [3.5, 4.7, 5.4, 6.0], "spread": [1.5, 1.2, 1.1, 0.9]}}, "log10_reverse_rate_constant_per_second": {"r²SCAN+rVV10": [3.2, 5.0, 6.2, 7.1], "rev-vdW-DF2": [3.7, 5.4, 6.5, 7.3], "optB88-vdW": [3.8, 5.4, 6.6, 7.4], "spread": [0.6, 0.4, 0.4, 0.3]}, "desorption_of_its_by_product": {"log10_prefactor_per_second_at_250_C": 16.4, "arrhenius_activation_energy_eV_at_250_C": {"r²SCAN+rVV10": 0.55, "rev-vdW-DF2": 0.36, "optB88-vdW": 0.49}, "log10_rate_constant_per_second": {"r²SCAN+rVV10": [9.9, 11.1, 12.0, 12.5], "rev-vdW-DF2": [12.2, 13.0, "at once", "at once"], "optB88-vdW": [10.5, 11.7, 12.4, 13.0], "spread": [2.3, 1.9, null, null]}}, "log10_chance_that_a_colliding_molecule_reacts_before_it_leaves": {"r²SCAN+rVV10": [-7.6, -6.6, -5.9, -5.4], "rev-vdW-DF2": [-8.1, -7.0, -6.2, -5.7], "optB88-vdW": [-8.8, -7.5, -6.7, -6.1], "spread": [1.2, 0.9, 0.8, 0.7]}, "log10_rate_per_site_per_second": {"r²SCAN+rVV10": [-2.4, -1.4, -0.7, -0.3], "rev-vdW-DF2": [-2.9, -1.8, -1.1, -0.5], "optB88-vdW": [-3.5, -2.3, -1.5, -0.9], "spread": [1.1, 0.9, 0.8, 0.6]}}]}, "run_times": ["r²SCAN+rVV10 relaxation, with the learned potential PET-MAD choosing the steps, 6 runs (157 to 166 atoms): 221 to 584 s each on 16 vCPUs (AMD EPYC).", "r²SCAN+rVV10 single point, with a search for lower electronic states, 9 runs (157 to 166 atoms): 1,305 to 2,184 s each on 16 vCPUs (AMD EPYC, Intel Xeon).", "r²SCAN+rVV10 relaxation of a molecule in the DFT code, with the learned potential PET-MAD choosing the steps, 2 runs (2 to 9 atoms): 13 to 55 s each on 8 vCPUs (AMD EPYC, Intel Xeon).", "r²SCAN+rVV10 single point of a molecule in the DFT code, with a search for lower electronic states, 2 runs (2 to 9 atoms): 18 to 53 s each on 8 vCPUs (AMD EPYC, Intel Xeon).", "search for the step's paths with the learned potential PET-MAD and D3(BJ) (166 atoms): 5,129 s on 32 vCPUs (AMD EPYC).", "r²SCAN+rVV10 search for saddles and their ends in the DFT code, with the learned potential PET-MAD choosing the steps (166 atoms): 6,192 s on 16 vCPUs (AMD EPYC).", "anneals by molecular dynamics, and relaxations with a learned potential, and not DFT (157 atoms): 72 s on one shared H100.", "rev-vdW-DF2 single point of a molecule in the DFT code, with a search for lower electronic states, 2 runs (2 to 9 atoms): 10 to 19 s each on 8 vCPUs (AMD EPYC).", "optB88-vdW single point of a molecule in the DFT code, with a search for lower electronic states, 2 runs (2 to 9 atoms): 10 to 17 s each on 8 vCPUs (AMD EPYC).", "RPBE single point of a molecule in the DFT code, with a search for lower electronic states, 2 runs (2 to 9 atoms): 6 to 21 s each on 8 vCPUs (AMD EPYC, Intel Xeon).", "rev-vdW-DF2 single point, with a search for lower electronic states (164 atoms): 839 s on 16 vCPUs (AMD EPYC).", "optB88-vdW single point, with a search for lower electronic states (164 atoms): 822 s on 16 vCPUs (AMD EPYC).", "RPBE single point, with a search for lower electronic states (164 atoms): 693 s on 16 vCPUs (AMD EPYC).", "rev-vdW-DF2 single points on 4 structures in the DFT code, with a search for lower electronic states (166 atoms): 3,726 s on 16 vCPUs (AMD EPYC).", "optB88-vdW single points on 4 structures in the DFT code, with a search for lower electronic states (166 atoms): 3,423 s on 16 vCPUs (AMD EPYC).", "RPBE single points on 4 structures in the DFT code, with a search for lower electronic states (166 atoms): 2,689 s on 16 vCPUs (AMD EPYC).", "r²SCAN+rVV10 force constants by finite differences in the DFT code, 5 runs (157 to 166 atoms): 365 to 4,865 s each on 16 vCPUs (AMD EPYC, Intel Xeon).", "r²SCAN+rVV10 force constants by finite differences in the DFT code, 2 runs (2 to 9 atoms): 25 to 567 s each on 8 vCPUs (AMD EPYC, Intel Xeon)."]}